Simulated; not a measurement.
{"formula": "In8SbAs7", "space_group": "F-43m", "property": "vacancy", "of": {"defect": "In vacancy", "site": ["In", "16e", 0.1295, 0.1295, 0.1295], "charge": 0}, "method": {"name": "r²SCAN+rVV10 supercell, relaxed in a fixed cell", "program": "dft", "known_error": "In 25 pure metals the vacancy's energy was 0.3 eV from the measured one on average and up to 1.1 eV off; no alloy or metallic compound was checked, and of magnetic compounds only two oxides, whose O vacancies were 0.3 and 0.9 eV too high."}, "notes": ["It is in a supercell of 64 atoms that repeats every 12.3 Å.", "Its cell was run without spin, so no moment was looked for.", "In the compound the chemical potential of In is at most its element's, and wherever it is lower, the vacancy costs less by as much.", "An element's sites are numbered in the order in which the structure lists them.", "The values leave out spin–orbit coupling."], "caution": "The crystal's structure or ground state is in some doubt; see the notes after the results.", "structure": {"cell": {"a": 12.278}, "sites": [["In", "16e", 0.1295, 0.1295, 0.1295], ["In", "16e", 0.6247, 0.6247, 0.6247], ["Sb", "4a", 0, 0, 0], ["As", "4b", 0.5, 0.5, 0.5], ["As", "24g", 0.5005, 0.25, 0.25]], "relaxed_in": "r²SCAN+rVV10", "starting_structure": "an ordered model of a disordered alloy, made by putting other elements into a structure from the Materials Project or the Crystallography Open Database and relaxing it with the learned potential PET-OMat"}, "values": {"formation_energy_with_its_atom_put_in_its_element_eV": 3.1, "the_same_with_no_atom_moved_eV": 3.94, "element_as": "fcc In (space group Fm-3m)", "change_of_net_moment_muB": null}, "ground_state": {"method": "r²SCAN+rVV10", "program": "dft", "energy_above_hull_meV_per_atom": 12, "magnetic_order": "none"}, "notes_on_the_results": {"notes": ["Of the sites that DFT relaxed, the cheapest is In1.", "Relaxing moves the nearest atoms: 3 As by 0.30 Å inwards on average; 1 Sb by 0.92 Å inwards. The distances that shorten by 0.4 Å or more, to under 3.6 Å, are 3 As–Sb from 4.34 to 3.30 Å.", "A learned potential (PET-OMat) gave DFT its first guesses, and found no other low minimum by pushing the atoms around this vacancy. From the undistorted crystal, DFT reached the same energy. Also relaxed: In2, 0.69 eV higher (its largest move is As's 0.34 Å). That comparison is only on the relaxation's coarser k-points.", "The remaining notes are on the crystal's structure and ground state.", "The ground state's bands, in r²SCAN+rVV10, touch or overlap only slightly, and that functional can close a real gap."]}, "run_times": {"this_property": ["The learned potential PET-OMat, relaxations of a supercell with a vacancy (63 atoms, 2 defect positions): 45 s on 16 vCPUs (AMD EPYC).", "r²SCAN+rVV10 relaxation in a fixed cell, 5 runs (3×3×3 k-mesh): from 92 s (63 atoms, 5 steps) to 2.5 min (63 atoms, 8 steps) on 16 vCPUs (AMD EPYC), summing to 9.7 min.", "r²SCAN+rVV10 single point, 4 runs: from 17 s (16 atoms, 500 k-points) to 3.2 min (63 atoms, 5×5×5 k-mesh) on 16 vCPUs (AMD EPYC), summing to 5.8 min.", "r²SCAN+rVV10 single point (16 atoms, 108 k-points): 26 s on 4 vCPUs (AMD EPYC).", "Together these used 4.4 vCPU-hours.", "Its runs, timed or not, include those on the perfect crystal, but not any shared ones behind its element's energy."]}}